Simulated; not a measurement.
{"formula": "Y4GeSe3", "space_group": "I4/mmm", "property": "plasma frequency and Fermi velocity", "method": {"name": "r²SCAN", "program": "The DFT code and BoltzTraP2 26.3.1", "known_error": "In our tests on 28 metals, its plasma frequencies missed the measured ones by 13% in the median and were mostly too high, most of all in the magnets Fe and FeSn, at 1.7 and 2.6 times the measured."}, "notes": ["BoltzTraP2 interpolated the bands from 278 irreducible k-points. The sums over the Fermi surface are at 300 K, without spin–orbit coupling. The plasma frequency is Drude's, unscreened. All electrons are taken to have one mean free path λ, which isn't calculated. Correlations that make electrons heavier are left out."], "values": {"plasma_frequency_eV": 4.36, "rms_fermi_velocity_1e5_m_per_s": 7.31, "resistivity_times_mean_free_path_1e-16_ohm_m2": 19.4, "lowest_plasma_frequency_eV": 3.85, "highest_plasma_frequency_eV": 4.6, "resistivity_times_mean_free_path_along_best_axis_1e-16_ohm_m2": 17.8, "resistivity_times_mean_free_path_along_worst_axis_1e-16_ohm_m2": 23.6}, "structure": {"cell": {"a": 5.786, "c": 11.654}, "sites": [["Y", "4c", 0, 0.5, 0], ["Y", "4e", 0, 0, 0.2416], ["Ge", "2a", 0, 0, 0], ["Se", "2b", 0, 0, 0.5], ["Se", "4d", 0, 0.5, 0.25]], "relaxed_in": "r²SCAN", "starting_structure": "a calculated one from the Alexandria database"}, "ground_state": {"method": "r²SCAN", "program": "dft", "energy_above_hull_meV_per_atom": 0, "magnetic_order": "none"}, "notes_on_the_results": {"notes": ["The plasma frequency is 4.60 eV in the ab plane and 3.85 along c, with a root mean square of 4.36. On their own k-mesh, these sums have 0.33 states per eV and atom at the Fermi level.", "The resistivity times λ is 17.8 × 10⁻¹⁶ Ω m² in the ab plane and 23.6 along c, with a harmonic mean of 19.4."]}, "run_times": {"this_property": ["r²SCAN single point with band energies, 2 runs (8 atoms, 245 k-points): 14 s (bands at 46 k-points) and 19 s (bands at 105 k-points) on 4 vCPUs (AMD EPYC).", "r²SCAN single point with band energies, 3 runs (8 atoms, 245 k-points): from 16 s (bands at 278 k-points) to 21 s (bands at 320 k-points) on 16 vCPUs (AMD EPYC), summing to 55 s.", "BoltzTraP2, band interpolation and Boltzmann transport, 3 runs (8 atoms, 4 bands): from 10 s (278 irreducible k-points) to 16 s (46 irreducible k-points) on 4 vCPUs (Intel Xeon), summing to 37 s.", "Together these used 19 vCPU-minutes."]}}